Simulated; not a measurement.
{"property": "hyperfine couplings of a paramagnetic defect, as ESR and ENDOR would see them", "host": "polar orthorhombic HfO₂", "formula": "HfO2", "defect": "Sc on a site of Hf next to Zr on a site of Hf", "symbol": "Sc_Hf–Zr_Hf", "charge": 0, "spin_S": "1/2", "method": "Every coupling is calculated by DFT, and not measured, in the plane-wave PAW program VASP 6.6.1 (a patched build), with the tensors as in Szász, Hornos, Marsman and Gali (Phys. Rev. B 88, 075202). Each is under its method's name: the screened hybrid HSE06; DD-PBE0, an unscreened hybrid with a share of 1/ε∞ = 0.212 of exact exchange (with ε∞ from r²SCAN in our DFT code); the meta-GGA r²SCAN; or the GGA PBEsol. With less exact exchange a trapped carrier tends to spread further. The cell has 144 sites, on r²SCAN's lattice from our DFT code, with the Γ point alone, a cutoff of 400 eV and the PAW files Hf_sv, O, Sc_sv and Zr_sv_GW. The starting structure and the spin came from an earlier search over sites, shapes and spins, in r²SCAN and HSE06 in our DFT code. HSE06 relaxed it at that spin, aiming at forces under 0.05 eV/Å. Each method was then made self-consistent at that one structure and spin, from HSE06's orbitals. The contact term includes VASP's perturbative term for the core's polarisation at O and Sc, which VASP finds with a GGA's potential in every method. It leaves out the frozen core's polarisation at Hf and Zr. No quadrupole coupling is given for Hf, as the field gradient there depends too much on the PAW file or on spin–orbit coupling. The calculation is scalar-relativistic, with no spin–orbit coupling, and so has no g shift and no orbital term. It has no vibrations either. Nuclear spins, moments and abundances are from EasySpin's table, after Stone (IAEA INDC(NDS)-0658 and 0650).", "lab_check": "For nuclei other than transition-metal guests' own, the method passed its check against 73 measured couplings of 45 centres: HSE06's median error in a coupling's size was 7%, with 65 within 30%. DD-PBE0's was 7%, r²SCAN's 10% and PBEsol's 19%. HSE06's median error in 16 measured quadrupole couplings' sizes was 8%, and 58 of 71 centres had the point group of their source's model. Signs weren't checked, and many of the measured values were read from abstracts or from others' tables. Another 8 measured centres have no finished calculation.", "known_error": "In tests in HSE06 on a few centres, the largest coupling of the atom with the most spin changed by up to 7% in a cell twice as large (5 centres, in SiC, AlN, Si₃N₄ and HfO₂), by up to 3% with a higher cutoff and finer grids (9 centres), and by under 1% when relaxed further (10). In the first two of those tests, weaker couplings changed by up to 11% and 6%. All of those were at the Γ point. For five more centres in smaller cells of InGaZnO₄, In₂O₃ and ZnO, three of them at a mean-value point, the higher cutoff and finer grids changed none by over 4%. In narrower gaps the spin reaches further, and the errors are larger: for Se⁺ in Si, in PBEsol, 512 sites on a mesh changed the nearest Si's coupling by about 20%, and a weaker one by over a factor of two. Each PAW file was tested on a few small radicals or free ions, against all-electron X2C in PySCF in the same functional, with the coupling's operator by our own code. Each isotope below has VASP's error in a for the worst test with s-like spin, and for the worst with pure p or d spin, whose a comes from polarisation alone, where there was such a test. Those errors are percentages of the all-electron HSE06 value, and a positive one lies on the side away from zero. With p or d spin, much of r²SCAN's and PBEsol's difference from HSE06 in a is this error in the core's treatment, so b and the atoms' spins compare the functionals more fairly. The field gradients weren't tested in that way. Quadrupole couplings of B, Zn, Ga, Ge and In may be somewhat off. Searching 61 defects again, with three times the random moves, found a lower state at 7 of their 183 stable charges (4%).", "definitions": "Couplings are for H = S·A·I, with the state's whole spin S, and include the sign of the isotope's magnetic moment. The isotropic part a is the contact term. The axial part b is half of the dipolar principal value of largest size, so an axial tensor has a + 2b along its axis and a − b across it. At g = 2, 28.0 MHz splits a line by 1 mT. Vzz is the electric field gradient's principal value of largest size, and η is |Vxx − Vyy|/|Vzz|. In the methods other than HSE06, b and Vzz are from the principal values whose axes lie nearest to HSE06's. An atom's spin is the net spin, in electrons, of all the space that is nearer to it than to any other atom, so a vacancy's is shared among its neighbours. The parts by angular momentum are those within its PAW sphere, which misses much of a diffuse orbital and can take in some of a neighbour's. Places are in Å from the defect's middle. They and the axes are in the Cartesian frame of the primitive cell below. A small v is a vacancy.", "notes": ["A small a of Zr is rough, and wasn't used in finding the point group. The couplings were calculated with VASP's fine grid doubled. ", "In the search for starts this host's cell held electrons even around isovalent Zr, so a weakly held electron may be partly the host's own."], "structure_in_HSE06": {"in_words": "One Sc lies on a 7-fold site of Hf, with 7 O at 2.11 to 2.30 Å. One Zr lies on a 7-fold site of Hf, with 7 O at 2.02 to 2.29 Å. Those two atoms are 3.77 Å apart.", "atoms_as_element_x_y_z_spin": ["Sc -1.27 -1.39 0.03 -0.01", "Zr 1.27 1.39 -0.03 0.00", "O 0.38 -0.26 -0.78 0.03", "O -2.74 -2.28 1.25 0.00", "O -0.10 2.41 1.23 0.00", "O -0.08 -2.67 1.26 0.00", "O -0.23 -2.69 -1.31 0.00", "O 1.84 0.42 1.79 0.00", "O 3.04 0.41 -0.75 0.00", "O 2.32 2.77 -1.30 0.00", "O -2.23 0.37 -0.78 0.82", "O -0.78 -0.26 1.81 0.01", "O 2.53 2.79 1.24 0.00", "O -0.35 2.39 -1.30 0.02", "O -2.91 -2.26 -1.32 0.02"]}, "spin_on_all_atoms_by_element": {"HSE06": {"Hf": -0.03, "O": 1.04, "Sc": -0.01, "Zr": 0.0}, "DD-PBE0": {"Hf": -0.03, "O": 1.04, "Sc": -0.01, "Zr": 0.0}, "r²SCAN": {"Hf": -0.03, "O": 1.04, "Sc": -0.01, "Zr": 0.0}, "PBEsol": {"Hf": -0.03, "O": 1.04, "Sc": -0.01, "Zr": 0.0}}, "isotopes": {"⁴⁵Sc": {"I": "7/2", "γ/2π_MHz/T": 10.359, "Q_barn": -0.22, "natural_abundance_percent": 100.0, "tests_on_radicals": {"with pure d spin": {"all_electron_a_in_HSE06_MHz": -230, "VASP's_error_percent": {"HSE06": 3, "r²SCAN": -24, "PBEsol": 4}}, "with s-like spin": {"all_electron_a_in_HSE06_MHz": 1569, "VASP's_error_percent": {"HSE06": -4, "r²SCAN": 1, "PBEsol": -4}}, "VASP's_error_in_b_in_HSE06_percent": 13}}, "⁹¹Zr": {"I": "5/2", "γ/2π_MHz/T": -3.975, "Q_barn": -0.176, "natural_abundance_percent": 11.22, "tests_on_radicals": {"with pure d spin": {"all_electron_a_in_HSE06_MHz": 241, "VASP's_error_percent": {"HSE06": 16, "r²SCAN": 58}}, "with s-like spin": {"all_electron_a_in_HSE06_MHz": -255, "VASP's_error_percent": {"HSE06": -12, "r²SCAN": -9, "PBEsol": -10}}, "VASP's_error_in_b_in_HSE06_percent": 0}}, "¹⁷O": {"I": "5/2", "γ/2π_MHz/T": -5.774, "Q_barn": -0.0256, "natural_abundance_percent": 0.038, "tests_on_radicals": {"with s-like spin": {"all_electron_a_in_HSE06_MHz": -275, "VASP's_error_percent": {"HSE06": 3, "r²SCAN": 15, "PBEsol": 6}}, "with pure p spin": {"all_electron_a_in_HSE06_MHz": -58.8, "VASP's_error_percent": {"HSE06": 5, "r²SCAN": 69, "PBEsol": 19}}, "VASP's_error_in_b_in_HSE06_percent": 2}}, "¹⁷⁷Hf": {"I": "7/2", "γ/2π_MHz/T": 1.728, "Q_barn": 3.37, "natural_abundance_percent": 18.6, "tests_on_radicals": {"with pure d spin": "none", "with s-like spin": {"all_electron_a_in_HSE06_MHz": 511, "VASP's_error_percent": {"HSE06": 10, "r²SCAN": 10, "PBEsol": 12}}, "VASP's_error_in_b_in_HSE06_percent": -7}}}, "about_the_shells": "No symmetry was imposed on the runs. The approximate point group has those of the crystal's operations that keep the nearby atoms within 0.07 Å (0.2 Å in a flexible network, if its bonds match), and the main spins and their couplings within 15%, in HSE06 or on a mesh if one was run. Spins and tensors are averaged over it, since the supercell and its k-point often have less symmetry than the defect. Where they split like nuclei by more than that, the group found is too low. A shell is the nuclei of one element that lie about as far from the defect's middle and whose principal values match within about 5% of the largest, by symmetry or by chance. Its values are their mean, and its place, neighbours and axis are those of one of them. Only the defect's own atoms, those with the most spin and the most strongly coupled are given, and none that lies nearly as close to the defect's image in the next cell. The values are for one frozen structure, whose spin can be gathered on fewer atoms than ESR finds. A real centre that hops or tunnels between like distortions shows their average, and one on another of the host's sites may differ.", "approximate_point_group": "C1", "shells": [{"nucleus": "⁴⁵Sc", "count": 1, "role": "the defect's own", "place_Å": "-1.27 -1.39 0.03", "from_the_nearest_atom_with_the_most_spin_Å": 2.16, "neighbours": "7 O at 2.11 to 2.30 Å", "spin_on_each_atom": {"HSE06": -0.01, "DD-PBE0": -0.01, "r²SCAN": -0.012, "PBEsol": -0.01}, "spin_in_its_sphere_in_HSE06": {"s": -0.001, "p": -0.002, "d": -0.01}, "isotropic_a_MHz": {"HSE06": -14.6, "DD-PBE0": -14.1, "r²SCAN": -16.5, "PBEsol": -10.1}, "core's_part_of_a_in_HSE06_MHz": 1.43, "axial_b_MHz": {"HSE06": -0.31, "DD-PBE0": -0.32, "r²SCAN": -0.28, "PBEsol": -0.3}, "principal_values_in_HSE06_MHz": [-15.2, -14.6, -14.1], "axis_of_b_in_HSE06": "0.87 0.33 0.37", "quadrupole_coupling_eQVzz/h_MHz": {"HSE06": 9.45, "DD-PBE0": 9.31, "r²SCAN": 8.76, "PBEsol": 7.53}, "η_in_HSE06": 0.71}, {"nucleus": "⁹¹Zr", "count": 1, "role": "the defect's own", "place_Å": "1.27 1.39 -0.03", "from_the_nearest_atom_with_the_most_spin_Å": 3.73, "neighbours": "7 O at 2.02 to 2.29 Å", "spin_on_each_atom": {"HSE06": -0.001, "DD-PBE0": -0.001, "r²SCAN": -0.001, "PBEsol": -0.001}, "isotropic_a_MHz": {"HSE06": 0.69, "DD-PBE0": 0.74, "r²SCAN": 1.19, "PBEsol": 1.58}, "axial_b_MHz": {"HSE06": -0.14, "DD-PBE0": -0.14, "r²SCAN": -0.11, "PBEsol": -0.06}, "principal_values_in_HSE06_MHz": [0.89, 0.79, 0.4], "axis_of_b_in_HSE06": "0.97 0.12 0.19", "quadrupole_coupling_eQVzz/h_MHz": {"HSE06": 20.8, "DD-PBE0": 20.8, "r²SCAN": 20.5, "PBEsol": 20.4}, "η_in_HSE06": 0.87}, {"nucleus": "¹⁷O", "count": 1, "role": "the one with the most spin in HSE06", "place_Å": "-2.23 0.37 -0.78", "neighbours": "1 Sc at 2.16 Å and 2 Hf at 2.24 to 2.25 Å", "spin_on_each_atom": {"HSE06": 0.823, "DD-PBE0": 0.801, "r²SCAN": 0.72, "PBEsol": 0.543}, "spin_in_its_sphere_in_HSE06": {"s": 0.012, "p": 0.664}, "isotropic_a_MHz": {"HSE06": -47.4, "DD-PBE0": -43.9, "r²SCAN": -88.1, "PBEsol": -22.3}, "core's_part_of_a_in_HSE06_MHz": 105, "axial_b_MHz": {"HSE06": -123, "DD-PBE0": -120, "r²SCAN": -109, "PBEsol": -80.3}, "principal_values_in_HSE06_MHz": [-294, 76.2, 75.2], "axis_of_b_in_HSE06": "0.74 0.56 0.38", "quadrupole_coupling_eQVzz/h_MHz": {"HSE06": -14.0, "DD-PBE0": -13.7, "r²SCAN": -12.0, "PBEsol": -8.1}, "η_in_HSE06": 0.06}, {"nucleus": "¹⁷O", "count": 1, "place_Å": "-4.75 -0.24 -0.76", "from_the_nearest_atom_with_the_most_spin_Å": 2.59, "neighbours": "3 Hf at 2.02 to 2.21 Å", "spin_on_each_atom": {"HSE06": 0.076, "DD-PBE0": 0.083, "r²SCAN": 0.1, "PBEsol": 0.115}, "spin_in_its_sphere_in_HSE06": {"s": 0.002, "p": 0.069}, "isotropic_a_MHz": {"HSE06": -12.9, "DD-PBE0": -12.2, "r²SCAN": -17.3, "PBEsol": -8.79}, "core's_part_of_a_in_HSE06_MHz": 11.2, "axial_b_MHz": {"HSE06": -13.4, "DD-PBE0": -14.4, "r²SCAN": -16.9, "PBEsol": -18.0}, "principal_values_in_HSE06_MHz": [-39.7, 0.67, 0.43], "axis_of_b_in_HSE06": "1.00 -0.02 0.01", "quadrupole_coupling_eQVzz/h_MHz": {"HSE06": 2.06, "DD-PBE0": 2.04, "r²SCAN": 1.95, "PBEsol": 1.78}, "η_in_HSE06": 0.66}, {"nucleus": "¹⁷O", "count": 1, "place_Å": "0.38 -0.26 -0.78", "from_the_nearest_atom_with_the_most_spin_Å": 2.69, "neighbours": "1 Zr at 2.02 Å, 1 Hf at 2.10 Å and 1 Sc at 2.16 Å", "spin_on_each_atom": {"HSE06": 0.033, "DD-PBE0": 0.038, "r²SCAN": 0.055, "PBEsol": 0.074}, "spin_in_its_sphere_in_HSE06": {"s": 0.001, "p": 0.03}, "isotropic_a_MHz": {"HSE06": -5.06, "DD-PBE0": -4.91, "r²SCAN": -8.16, "PBEsol": -3.71}, "core's_part_of_a_in_HSE06_MHz": 4.97, "axial_b_MHz": {"HSE06": -6.12, "DD-PBE0": -6.77, "r²SCAN": -9.34, "PBEsol": -11.6}, "principal_values_in_HSE06_MHz": [-17.3, 1.15, 0.95], "axis_of_b_in_HSE06": "0.91 -0.41 0.06", "quadrupole_coupling_eQVzz/h_MHz": {"HSE06": -0.93, "DD-PBE0": -0.88, "r²SCAN": -0.73, "PBEsol": -0.5}, "η_in_HSE06": 0.87}, {"nucleus": "¹⁷⁷Hf", "count": 1, "place_Å": "-4.02 1.48 0.01", "from_the_nearest_atom_with_the_most_spin_Å": 2.25, "neighbours": "7 O at 2.02 to 2.25 Å", "spin_on_each_atom": {"HSE06": -0.011, "DD-PBE0": -0.011, "r²SCAN": -0.012, "PBEsol": -0.009}, "spin_in_its_sphere_in_HSE06": {"p": -0.001, "d": -0.011}, "isotropic_a_MHz": {"HSE06": -14.9, "DD-PBE0": -14.6, "r²SCAN": -14.8, "PBEsol": -11.7}, "axial_b_MHz": {"HSE06": -0.72, "DD-PBE0": -0.69, "r²SCAN": -0.64, "PBEsol": -0.39}, "principal_values_in_HSE06_MHz": [-16.4, -14.8, -13.7], "axis_of_b_in_HSE06": "0.73 -0.62 -0.28"}, {"nucleus": "¹⁷⁷Hf", "count": 1, "place_Å": "-1.66 1.46 -2.65", "from_the_nearest_atom_with_the_most_spin_Å": 2.24, "neighbours": "7 O at 2.03 to 2.24 Å", "spin_on_each_atom": {"HSE06": -0.01, "DD-PBE0": -0.01, "r²SCAN": -0.01, "PBEsol": -0.008}, "spin_in_its_sphere_in_HSE06": {"p": -0.001, "d": -0.01}, "isotropic_a_MHz": {"HSE06": -15.6, "DD-PBE0": -15.1, "r²SCAN": -15.0, "PBEsol": -11.7}, "axial_b_MHz": {"HSE06": 0.33, "DD-PBE0": 0.3, "r²SCAN": 0.25, "PBEsol": 0.01}, "principal_values_in_HSE06_MHz": [-16.1, -15.7, -14.9], "axis_of_b_in_HSE06": "-0.40 0.83 0.38"}, {"nucleus": "¹⁷O", "count": 1, "place_Å": "-3.40 0.43 -3.27", "from_the_nearest_atom_with_the_most_spin_Å": 2.74, "neighbours": "3 Hf at 2.04 to 2.16 Å", "spin_on_each_atom": {"HSE06": 0.025, "DD-PBE0": 0.027, "r²SCAN": 0.029, "PBEsol": 0.031}, "spin_in_its_sphere_in_HSE06": {"s": 0.001, "p": 0.024}, "isotropic_a_MHz": {"HSE06": -5.24, "DD-PBE0": -4.95, "r²SCAN": -5.97, "PBEsol": -3.5}, "core's_part_of_a_in_HSE06_MHz": 3.82, "axial_b_MHz": {"HSE06": -4.84, "DD-PBE0": -5.02, "r²SCAN": -5.36, "PBEsol": -5.13}, "principal_values_in_HSE06_MHz": [-14.9, -0.45, -0.35], "axis_of_b_in_HSE06": "0.37 0.04 0.93", "quadrupole_coupling_eQVzz/h_MHz": {"HSE06": 2.37, "DD-PBE0": 2.33, "r²SCAN": 2.22, "PBEsol": 2.01}, "η_in_HSE06": 0.68}], "agreement_between_methods": {"about": "Each is against HSE06. The overlap is 1 − Σ|s − s′|/Σ(|s| + |s′|) over all atoms, and is 1 where their spins are the same. The counts and the mean are over the shells above that have a principal value of 5 MHz or more in HSE06, and the mean is of the changes' sizes, in the principal value whose axis lies nearest to that of HSE06's largest. DD-PBE0 has nearly HSE06's share of exact exchange in this host, so their agreement is little test.", "DD-PBE0": {"overlap_of_the_atoms'_spins": 0.98, "shells_with_the_same_sign_of_a": "7 of 7", "same_strongest_shell": true, "mean_change_in_the_largest_principal_value_percent": 3}, "r²SCAN": {"overlap_of_the_atoms'_spins": 0.9, "shells_with_the_same_sign_of_a": "7 of 7", "same_strongest_shell": true, "mean_change_in_the_largest_principal_value_percent": 17}, "PBEsol": {"overlap_of_the_atoms'_spins": 0.73, "shells_with_the_same_sign_of_a": "7 of 7", "same_strongest_shell": true, "mean_change_in_the_largest_principal_value_percent": 27}}, "host_crystal": {"space_group": "Pca2_1", "primitive_cell_Å": ["0.0000 5.0301 0.0000", "0.0000 0.0000 5.0588", "5.2461 0.0000 0.0000"], "supercell_matrix": [[-2, 1, -1], [1, -2, -1], [-1, -2, 1]], "nearest_image_Å": 12.4}, "run_times": ["a rough start in PBEsol or PBEsol+U, an HSE06 relaxation, and the couplings in HSE06 and then in the three other methods, in VASP (144 atoms): 7,278 s on 16 vCPUs (AMD EPYC)."]}